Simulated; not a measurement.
{"material": "amorphous Sr₀.₇Y₀.₃O₁.₁₅ on Ge", "family": "amorphous insulators on silicon, germanium and other cubic channels", "design": {"channel": "Ge", "host": "Sr", "guest": "Y", "share": 0.3, "nitrogen": 0}, "what": "one periodic stack of amorphous Sr₀.₇Y₀.₃O₁.₁₅ and Ge(001), with two interfaces", "formula": "Sr42Y18Ge88O85", "method": "A stack is periodic, with two abrupt interfaces on Ge(001), and has no native oxide, interlayer, hydrogen or fixed charge. The insulator has just enough extra anions to take the electrons of the faces' cut bonds. The insulator was melted and quenched between the faces by the learned potential PET-MAD, with every mass set to 25 u, under restraints that keep the channel whole, its back bonds free of anions, the anions apart and the film unpolarised. Then r²SCAN relaxed it for up to about eight steps at one k-point, with the channel's inner planes held, and lined up the two sides by the potentials at their atoms. The insulator's edges are medians over 6 cells of the glass alone, which PET-MAD quenched and r²SCAN relaxed. They are from PBE0 with 1/ε∞ of exact exchange, in one snapshot of PET-MAD's zero-point and 300 K vibrations. The channel's edges are HSE06's at r²SCAN's lattice, with the valence edge raised as spin–orbit coupling raises r²SCAN's. The code is our DFT code, but for the channel's lattice and spin–orbit shift and the glass's ε∞, which are VASP's.", "check_against_measurements": {"summary": "This method failed its check, against internal photoemission from one group on 12 channels and photoemission from seven groups on silicon. Between channels, a change in the insulator's conduction edge over the channel's valence edge was 0.68 eV off (root mean square), where 0.5 was allowed and predicting no change gives 0.70. A change of insulator was 0.69 eV off for electrons, against 0.64, and 0.87 for holes, against 0.92. Without silica, both were about twice as far off as predicting no change. Against internal photoemission, the conduction edges of insulators other than silica lay 0.5 eV too low on silicon, on average, and 0.5 eV too high on germanium. Barriers for holes were 0.7 eV too high on average, and Al₂O₃'s and HfO₂'s on silicon 0.9 to 2.3 eV too high. Nine of the alloy channels weren't compared, SiGe among them. The channel's gap, which the barrier for electrons subtracts, is unchecked, as are the density, the permittivity and the bonds.", "properties": {}}, "caveats": ["The potential feels no long-range field, and it sets where the ions near the interface end up, and so the interface's dipole. Melting eight pairs again in r²SCAN moved their mean barriers by up to 0.7 eV, and the standard errors leave that out.", "A stack has a gap if r²SCAN gives it over 0.3 eV at its one k-point. The others are averaged in, and the mean is unsound if they are the majority.", "By our own rule, a cell is partly crystallised if its cations' strongest Bragg peak is over half a perfect crystal's. Glassy ones have 0.15 to 0.4 of it, and some lie between.", "The hybrid's gaps of these glasses can miss those of real films by about 2 eV either way. Silica's is 9.9 eV against a measured 8.9 (Afanas'ev and Stesmans, 2000)."], "this_stack": {"electron_barrier_ev": 1.625, "hole_barrier_ev": 2.428, "r2scan_gap_at_one_k_point_ev": 0.844}, "mean_of_all_stacks": {"electron_barrier_ev": 2.061, "hole_barrier_ev": 1.992, "percent_with_a_gap": 100.0}, "partly_crystallised": false, "strongest_bragg_peak_of_the_cations": 0.386, "mean_atom_of_the_channel_faces": {"bonds_to_insulator_anions": 2.0, "bonds_to_insulator_cations": 0.0, "bonds_along_the_face": 0.0, "share_with_under_four_bonds": 0.0}, "largest_force_left_ev_angstrom": 0.261, "quench_ps": 13.8, "structure_from_learned_potential": {"lattice_angstrom": [[11.361, 0.0, 0.0], [0.0, 11.361, 0.0], [0.0, 0.0, 37.645]], "sites_fractional": [["Ge", 0.9783, 0.9966, 0.3827], ["Ge", 0.2986, 0.2633, 0.3779], ["Ge", 0.0341, 0.5184, 0.3787], ["Ge", 0.249, 0.732, 0.3818], ["Ge", 0.5383, 0.0077, 0.3735], ["Ge", 0.7322, 0.2478, 0.3791], ["Ge", 0.496, 0.4892, 0.3762], ["Ge", 0.7671, 0.7699, 0.3808], ["Ge", 0.1437, 0.3744, 0.3421], ["Ge", 0.3901, 0.1206, 0.3387], ["Ge", 0.1298, 0.881, 0.3465], ["Ge", 0.3771, 0.6245, 0.34], ["Ge", 0.6292, 0.3783, 0.338], ["Ge", 0.8776, 0.134, 0.3421], ["Ge", 0.6426, 0.8715, 0.3363], ["Ge", 0.883, 0.6264, 0.3434], ["Ge", 0.0065, 0.2554, 0.3043], ["Ge", 0.2506, 1.0, 0.3043], ["Ge", 0.0049, 0.7559, 0.3049], ["Ge", 0.2533, 0.5021, 0.3017], ["Ge", 0.5047, 0.2524, 0.3009], ["Ge", 0.7593, 0.0077, 0.3013], ["Ge", 0.5022, 0.7509, 0.3025], ["Ge", 0.7566, 0.5058, 0.3032], ["Ge", 0.125, 0.125, 0.2641], ["Ge", 0.375, 0.375, 0.2641], ["Ge", 0.125, 0.625, 0.2641], ["Ge", 0.375, 0.875, 0.2641], ["Ge", 0.625, 0.125, 0.2641], ["Ge", 0.875, 0.375, 0.2641], ["Ge", 0.625, 0.625, 0.2641], ["Ge", 0.875, 0.875, 0.2641], ["Ge", 0.0, 0.0, 0.2263], ["Ge", 0.25, 0.25, 0.2263], ["Ge", 0.0, 0.5, 0.2263], ["Ge", 0.25, 0.75, 0.2263], ["Ge", 0.5, 0.0, 0.2263], ["Ge", 0.75, 0.25, 0.2263], ["Ge", 0.5, 0.5, 0.2263], ["Ge", 0.75, 0.75, 0.2263], ["Ge", 0.125, 0.375, 0.1886], ["Ge", 0.375, 0.125, 0.1886], ["Ge", 0.125, 0.875, 0.1886], ["Ge", 0.375, 0.625, 0.1886], ["Ge", 0.625, 0.375, 0.1886], ["Ge", 0.875, 0.125, 0.1886], ["Ge", 0.625, 0.875, 0.1886], ["Ge", 0.875, 0.625, 0.1886], ["Ge", 0.0, 0.25, 0.1509], ["Ge", 0.25, 0.0, 0.1509], ["Ge", 0.0, 0.75, 0.1509], ["Ge", 0.25, 0.5, 0.1509], ["Ge", 0.5, 0.25, 0.1509], ["Ge", 0.75, 0.0, 0.1509], ["Ge", 0.5, 0.75, 0.1509], ["Ge", 0.75, 0.5, 0.1509], ["Ge", 0.125, 0.125, 0.1132], ["Ge", 0.375, 0.375, 0.1132], ["Ge", 0.125, 0.625, 0.1132], ["Ge", 0.375, 0.875, 0.1132], ["Ge", 0.625, 0.125, 0.1132], ["Ge", 0.875, 0.375, 0.1132], ["Ge", 0.625, 0.625, 0.1132], ["Ge", 0.875, 0.875, 0.1132], ["Ge", 0.9877, 0.0129, 0.0748], ["Ge", 0.2558, 0.2489, 0.0739], ["Ge", 0.9996, 0.5007, 0.074], ["Ge", 0.2495, 0.7537, 0.0763], ["Ge", 0.5009, 0.9972, 0.0743], ["Ge", 0.7487, 0.2575, 0.0735], ["Ge", 0.4958, 0.5033, 0.0739], ["Ge", 0.7486, 0.7562, 0.0751], ["Ge", 0.1435, 0.3901, 0.0365], ["Ge", 0.3787, 0.1185, 0.0353], ["Ge", 0.1128, 0.877, 0.0433], ["Ge", 0.3837, 0.6449, 0.0367], ["Ge", 0.6211, 0.3807, 0.0354], ["Ge", 0.8817, 0.1518, 0.0322], ["Ge", 0.6344, 0.8861, 0.0351], ["Ge", 0.8696, 0.6298, 0.0381], ["Ge", 0.0547, 0.2557, 0.994], ["Ge", 0.2252, 0.9983, 0.0038], ["Ge", 0.0017, 0.7518, 0.0027], ["Ge", 0.2372, 0.551, 0.9989], ["Ge", 0.5083, 0.2414, 0.9974], ["Ge", 0.7293, 0.043, 0.9972], ["Ge", 0.5313, 0.7431, 0.997], ["Ge", 0.7336, 0.5247, 0.9993], ["Sr", 0.73, 0.9844, 0.4427], ["O", 0.7483, 0.3201, 0.4199], ["O", 0.7079, 0.7421, 0.4236], ["Y", 0.8529, 0.8481, 0.7899], ["O", 0.0292, 0.2135, 0.8265], ["O", 0.8975, 0.7105, 0.7532], ["O", 0.7426, 0.4404, 0.7865], ["Sr", 0.161, 0.3531, 0.7976], ["O", 0.7644, 0.9534, 0.8775], ["Sr", 0.3961, 0.0329, 0.4545], ["O", 0.9871, 0.4598, 0.419], ["Y", 0.2508, 0.2224, 0.523], ["O", 0.4932, 0.5514, 0.5637], ["O", 0.6751, 0.8074, 0.5588], ["Sr", 0.0037, 0.0126, 0.9418], ["Sr", 0.5784, 0.9195, 0.698], ["Sr", 0.3466, 0.5677, 0.8488], ["O", 0.588, 0.1062, 0.4736], ["O", 0.5491, 0.4773, 0.6365], ["O", 0.9875, 0.068, 0.4239], ["Sr", 0.8998, 0.762, 0.5292], ["O", 0.2278, 0.919, 0.9632], ["O", 0.4701, 0.8551, 0.4912], ["O", 0.2921, 0.6079, 0.6406], ["O", 0.1657, 0.9719, 0.6535], ["O", 0.5596, 0.7014, 0.7038], ["Y", 0.3913, 0.4796, 0.5148], ["O", 0.0582, 0.6918, 0.9023], ["Sr", 0.9262, 0.5728, 0.6328], ["O", 0.2594, 0.3945, 0.5597], ["O", 0.082, 0.313, 0.9513], ["O", 0.1277, 0.1144, 0.9871], ["Sr", 0.1053, 0.2347, 0.885], ["Y", 0.8956, 0.4951, 0.756], ["Sr", 0.3675, 0.6067, 0.7031], ["Y", 0.4781, 0.2724, 0.8599], ["O", 0.1423, 0.9966, 0.8867], ["O", 0.6191, 0.1442, 0.9771], ["Sr", 0.7721, 0.2149, 0.6337], ["Sr", 0.6488, 0.475, 0.6903], ["O", 0.3348, 0.7974, 0.8915], ["O", 0.4412, 0.071, 0.7218], ["O", 0.3884, 0.948, 0.8144], ["Y", 0.4664, 0.2372, 0.6934], ["O", 0.2597, 0.1956, 0.4172], ["O", 0.4791, 0.8109, 0.9588], ["O", 0.2855, 0.7755, 0.7336], ["O", 0.6603, 0.2745, 0.8829], ["Y", 0.7026, 0.8837, 0.6147], ["Sr", 0.656, 0.4817, 0.912], ["Sr", 0.2409, 0.9775, 0.7148], ["O", 0.7881, 0.9979, 0.9567], ["O", 0.0864, 0.8331, 0.5074], ["O", 0.0457, 0.5288, 0.7921], ["Sr", 0.4509, 0.0574, 0.6062], ["Y", 0.2299, 0.8871, 0.8427], ["O", 0.5163, 0.6091, 0.4883], ["O", 0.9679, 0.8122, 0.9617], ["O", 0.5162, 0.9214, 0.4117], ["O", 0.2243, 0.566, 0.5059], ["Sr", 0.0221, 0.0227, 0.4879], ["Y", 0.7153, 0.1049, 0.9104], ["Sr", 0.0373, 0.4579, 0.5285], ["O", 0.3133, 0.7509, 0.4239], ["O", 0.112, 0.6457, 0.9866], ["Y", 0.5032, 0.7299, 0.443], ["Sr", 0.7951, 0.5328, 0.4431], ["O", 0.079, 0.9331, 0.8009], ["Sr", 0.8411, 0.7681, 0.9019], ["Sr", 0.1141, 0.7307, 0.7688], ["Sr", 0.5456, 0.2881, 0.4479], ["Sr", 0.9492, 0.0154, 0.8528], ["Sr", 0.6585, 0.0146, 0.5276], ["O", 0.0722, 0.2671, 0.5022], ["O", 0.1291, 0.6351, 0.3954], ["O", 0.9742, 0.1587, 0.6487], ["Sr", 0.339, 0.0437, 0.9198], ["O", 0.1621, 0.4537, 0.8816], ["O", 0.8351, 0.0482, 0.7915], ["O", 0.022, 0.0357, 0.7209], ["O", 0.8677, 0.8866, 0.3944], ["O", 0.773, 0.9371, 0.6684], ["O", 0.8265, 0.95, 0.4987], ["Sr", 0.739, 0.2124, 0.7571], ["O", 0.1919, 0.1863, 0.7539], ["O", 0.28, 0.5595, 0.9534], ["O", 0.4489, 0.4065, 0.7194], ["O", 0.8586, 0.5157, 0.6984], ["O", 0.8983, 0.7489, 0.8373], ["O", 0.7248, 0.6758, 0.6267], ["O", 0.6435, 0.6882, 0.8887], ["Sr", 0.0543, 0.2481, 0.7035], ["Sr", 0.1699, 0.1446, 0.6191], ["Sr", 0.5232, 0.4205, 0.7802], ["O", 0.9013, 0.1572, 0.8986], ["O", 0.6558, 0.2487, 0.6916], ["O", 0.0338, 0.6435, 0.5821], ["Sr", 0.8045, 0.7262, 0.6953], ["O", 0.6314, 0.1265, 0.3925], ["O", 0.4559, 0.4409, 0.8898], ["Sr", 0.2681, 0.9094, 0.5299], ["O", 0.2337, 0.0659, 0.491], ["Y", 0.0243, 0.1053, 0.7764], ["O", 0.9214, 0.5895, 0.4914], ["O", 0.4222, 0.3015, 0.9642], ["Sr", 0.8318, 0.3193, 0.8448], ["O", 0.3983, 0.308, 0.4941], ["O", 0.5318, 0.017, 0.8932], ["O", 0.667, 0.0645, 0.5936], ["O", 0.6252, 0.6261, 0.9802], ["O", 0.5529, 0.5502, 0.4148], ["O", 0.3222, 0.2257, 0.8921], ["Y", 0.5231, 0.8241, 0.9031], ["O", 0.1944, 0.7061, 0.828], ["O", 0.365, 0.3475, 0.8168], ["Sr", 0.1566, 0.7752, 0.6317], ["Y", 0.3119, 0.3907, 0.9226], ["Sr", 0.1172, 0.6764, 0.465], ["O", 0.94, 0.2943, 0.7519], ["Sr", 0.4776, 0.6995, 0.6267], ["O", 0.8048, 0.4102, 0.607], ["Sr", 0.2311, 0.6187, 0.568], ["O", 0.8032, 0.4772, 0.9608], ["O", 0.6665, 0.827, 0.7937], ["O", 0.5312, 0.8973, 0.6382], ["Sr", 0.4638, 0.7804, 0.7754], ["Y", 0.204, 0.7453, 0.9328], ["O", 0.3621, 0.2191, 0.6443], ["O", 0.9803, 0.7767, 0.6618], ["Sr", 0.6975, 0.6337, 0.827], ["Sr", 0.3657, 0.4146, 0.6153], ["Y", 0.9681, 0.9736, 0.6706], ["Sr", 0.3807, 0.1356, 0.7823], ["Y", 0.0328, 0.6055, 0.8492], ["Sr", 0.9945, 0.4986, 0.9302], ["O", 0.4092, 0.3669, 0.3939], ["O", 0.2803, 0.0924, 0.5678], ["O", 0.495, 0.606, 0.8065], ["O", 0.3728, 0.7832, 0.5721], ["Sr", 0.0708, 0.2668, 0.439], ["O", 0.5743, 0.2023, 0.8049], ["Y", 0.6651, 0.5247, 0.5955], ["Sr", 0.6189, 0.0016, 0.8288], ["Y", 0.5183, 0.7338, 0.5347], ["O", 0.8704, 0.5061, 0.8741]]}, "structure_after_r2scan": {"lattice_angstrom": [[11.361, 0.0, 0.0], [0.0, 11.361, 0.0], [0.0, 0.0, 37.645]], "sites_fractional": [["Ge", 0.9722, 0.9909, 0.3812], ["Ge", 0.2908, 0.2597, 0.3773], ["Ge", 0.0286, 0.5147, 0.3775], ["Ge", 0.2424, 0.7272, 0.3811], ["Ge", 0.5298, 0.0029, 0.3723], ["Ge", 0.7251, 0.2398, 0.3781], ["Ge", 0.4906, 0.4827, 0.3753], ["Ge", 0.7626, 0.7662, 0.3796], ["Ge", 0.1395, 0.3723, 0.3414], ["Ge", 0.3834, 0.1186, 0.3383], ["Ge", 0.1271, 0.8781, 0.3464], ["Ge", 0.3736, 0.6219, 0.34], ["Ge", 0.6251, 0.374, 0.3375], ["Ge", 0.8736, 0.1296, 0.3413], ["Ge", 0.6379, 0.8693, 0.3358], ["Ge", 0.8786, 0.6228, 0.3426], ["Ge", 0.0032, 0.2526, 0.3035], ["Ge", 0.2471, 0.9973, 0.3034], ["Ge", 0.0027, 0.7537, 0.3046], ["Ge", 0.2514, 0.5, 0.3012], ["Ge", 0.5011, 0.2488, 0.3005], ["Ge", 0.7559, 0.0046, 0.3007], ["Ge", 0.4993, 0.7481, 0.3019], ["Ge", 0.753, 0.5021, 0.3024], ["Ge", 0.125, 0.125, 0.2641], ["Ge", 0.375, 0.375, 0.2641], ["Ge", 0.125, 0.625, 0.2641], ["Ge", 0.375, 0.875, 0.2641], ["Ge", 0.625, 0.125, 0.2641], ["Ge", 0.875, 0.375, 0.2641], ["Ge", 0.625, 0.625, 0.2641], ["Ge", 0.875, 0.875, 0.2641], ["Ge", 0.0, 0.0, 0.2263], ["Ge", 0.25, 0.25, 0.2263], ["Ge", 0.0, 0.5, 0.2263], ["Ge", 0.25, 0.75, 0.2263], ["Ge", 0.5, 0.0, 0.2263], ["Ge", 0.75, 0.25, 0.2263], ["Ge", 0.5, 0.5, 0.2263], ["Ge", 0.75, 0.75, 0.2263], ["Ge", 0.125, 0.375, 0.1886], ["Ge", 0.375, 0.125, 0.1886], ["Ge", 0.125, 0.875, 0.1886], ["Ge", 0.375, 0.625, 0.1886], ["Ge", 0.625, 0.375, 0.1886], ["Ge", 0.875, 0.125, 0.1886], ["Ge", 0.625, 0.875, 0.1886], ["Ge", 0.875, 0.625, 0.1886], ["Ge", 0.0, 0.25, 0.1509], ["Ge", 0.25, 0.0, 0.1509], ["Ge", 0.0, 0.75, 0.1509], ["Ge", 0.25, 0.5, 0.1509], ["Ge", 0.5, 0.25, 0.1509], ["Ge", 0.75, 0.0, 0.1509], ["Ge", 0.5, 0.75, 0.1509], ["Ge", 0.75, 0.5, 0.1509], ["Ge", 0.125, 0.125, 0.1132], ["Ge", 0.375, 0.375, 0.1132], ["Ge", 0.125, 0.625, 0.1132], ["Ge", 0.375, 0.875, 0.1132], ["Ge", 0.625, 0.125, 0.1132], ["Ge", 0.875, 0.375, 0.1132], ["Ge", 0.625, 0.625, 0.1132], ["Ge", 0.875, 0.875, 0.1132], ["Ge", 0.9881, 0.0097, 0.0761], ["Ge", 0.2532, 0.25, 0.0736], ["Ge", 0.9983, 0.5005, 0.0739], ["Ge", 0.2511, 0.7491, 0.0764], ["Ge", 0.4971, 0.0009, 0.0749], ["Ge", 0.7479, 0.2574, 0.0742], ["Ge", 0.4951, 0.5039, 0.0734], ["Ge", 0.748, 0.7552, 0.0753], ["Ge", 0.1347, 0.3841, 0.0351], ["Ge", 0.3743, 0.1193, 0.0345], ["Ge", 0.1102, 0.8704, 0.0452], ["Ge", 0.3783, 0.6404, 0.0341], ["Ge", 0.6206, 0.3793, 0.0354], ["Ge", 0.874, 0.1397, 0.0342], ["Ge", 0.6256, 0.883, 0.0369], ["Ge", 0.8668, 0.6275, 0.0374], ["Ge", 0.0383, 0.2352, 0.9977], ["Ge", 0.2221, 0.9885, 0.006], ["Ge", 0.0026, 0.7481, 0.0029], ["Ge", 0.229, 0.5421, 0.9973], ["Ge", 0.5092, 0.2408, 0.9971], ["Ge", 0.7206, 0.034, 0.999], ["Ge", 0.5251, 0.7488, 0.9958], ["Ge", 0.727, 0.5265, 0.9982], ["Sr", 0.7146, 0.9765, 0.4408], ["O", 0.742, 0.309, 0.4192], ["O", 0.7011, 0.735, 0.4217], ["Y", 0.8221, 0.7988, 0.7892], ["O", 0.0116, 0.1604, 0.8268], ["O", 0.8654, 0.659, 0.7531], ["O", 0.7099, 0.3926, 0.7847], ["Sr", 0.1282, 0.3004, 0.7937], ["O", 0.7258, 0.9013, 0.8816], ["Sr", 0.3826, 0.0198, 0.4537], ["O", 0.9824, 0.4577, 0.4181], ["Y", 0.2322, 0.1971, 0.5227], ["O", 0.4743, 0.5271, 0.5619], ["O", 0.6632, 0.7838, 0.5556], ["Sr", 0.9808, 0.0137, 0.9445], ["Sr", 0.5473, 0.8678, 0.697], ["Sr", 0.3124, 0.5103, 0.8451], ["O", 0.5742, 0.0944, 0.4725], ["O", 0.5334, 0.41, 0.6325], ["O", 0.9837, 0.0631, 0.422], ["Sr", 0.8702, 0.7485, 0.5242], ["O", 0.2265, 0.9017, 0.9674], ["O", 0.4669, 0.8388, 0.4906], ["O", 0.2755, 0.5555, 0.6413], ["O", 0.1304, 0.9214, 0.6544], ["O", 0.5289, 0.6457, 0.6979], ["Y", 0.3694, 0.4564, 0.5131], ["O", 0.0238, 0.6543, 0.9012], ["Sr", 0.8975, 0.5284, 0.6303], ["O", 0.2482, 0.3673, 0.5576], ["O", 0.0315, 0.2674, 0.9523], ["O", 0.1223, 0.1014, 0.9901], ["Sr", 0.0851, 0.2027, 0.8841], ["Y", 0.8649, 0.4472, 0.7557], ["Sr", 0.3383, 0.5541, 0.7043], ["Y", 0.4537, 0.2164, 0.8606], ["O", 0.1131, 0.9349, 0.892], ["O", 0.6155, 0.1365, 0.9783], ["Sr", 0.7403, 0.1765, 0.6314], ["Sr", 0.6166, 0.4206, 0.6896], ["O", 0.3142, 0.7803, 0.893], ["O", 0.4101, 0.0186, 0.7219], ["O", 0.357, 0.9006, 0.8134], ["Y", 0.4355, 0.1827, 0.6928], ["O", 0.2511, 0.1914, 0.4164], ["O", 0.4926, 0.8182, 0.9557], ["O", 0.253, 0.7263, 0.7325], ["O", 0.6363, 0.2348, 0.8823], ["Y", 0.6748, 0.8436, 0.6131], ["Sr", 0.6246, 0.433, 0.9131], ["Sr", 0.207, 0.9316, 0.715], ["O", 0.7748, 0.9822, 0.9589], ["O", 0.0608, 0.8141, 0.5045], ["O", 0.0174, 0.4818, 0.7921], ["Sr", 0.417, 0.0023, 0.604], ["Y", 0.204, 0.8409, 0.8428], ["O", 0.4922, 0.5895, 0.4867], ["O", 0.975, 0.8067, 0.9608], ["O", 0.5066, 0.9158, 0.4102], ["O", 0.2045, 0.5487, 0.5069], ["Sr", 0.0059, 0.0088, 0.4857], ["Y", 0.6885, 0.0671, 0.9101], ["Sr", 0.0192, 0.4397, 0.5301], ["O", 0.3075, 0.7445, 0.423], ["O", 0.1104, 0.6435, 0.9862], ["Y", 0.4933, 0.7169, 0.4428], ["Sr", 0.7835, 0.5208, 0.4398], ["O", 0.0465, 0.8827, 0.8022], ["Sr", 0.8088, 0.715, 0.9034], ["Sr", 0.0836, 0.6835, 0.7691], ["Sr", 0.5331, 0.2766, 0.4475], ["Sr", 0.9212, 0.9586, 0.8557], ["Sr", 0.6358, 0.9905, 0.526], ["O", 0.0583, 0.2471, 0.5018], ["O", 0.1214, 0.6323, 0.3941], ["O", 0.9375, 0.1058, 0.6482], ["Sr", 0.3224, 0.9985, 0.9191], ["O", 0.1429, 0.4113, 0.8834], ["O", 0.804, 0.0004, 0.7947], ["O", 0.9797, 0.9837, 0.7218], ["O", 0.8621, 0.8823, 0.3935], ["O", 0.741, 0.8816, 0.6681], ["O", 0.8078, 0.9361, 0.4963], ["Sr", 0.7098, 0.1677, 0.7568], ["O", 0.1586, 0.1307, 0.7522], ["O", 0.258, 0.5263, 0.952], ["O", 0.4186, 0.3527, 0.7188], ["O", 0.8273, 0.4614, 0.698], ["O", 0.863, 0.701, 0.8368], ["O", 0.6937, 0.6274, 0.6225], ["O", 0.6097, 0.6426, 0.8872], ["Sr", 0.0141, 0.1934, 0.7033], ["Sr", 0.136, 0.0923, 0.6192], ["Sr", 0.4908, 0.3659, 0.7801], ["O", 0.8721, 0.116, 0.8951], ["O", 0.6249, 0.1973, 0.6923], ["O", 0.0286, 0.5979, 0.5854], ["Sr", 0.7722, 0.6727, 0.6945], ["O", 0.622, 0.1218, 0.3912], ["O", 0.4342, 0.3961, 0.8851], ["Sr", 0.2444, 0.8803, 0.5276], ["O", 0.2185, 0.0411, 0.4896], ["Y", 0.9921, 0.0532, 0.7775], ["O", 0.904, 0.5692, 0.4903], ["O", 0.4483, 0.3127, 0.9609], ["Sr", 0.8096, 0.2698, 0.8447], ["O", 0.3779, 0.285, 0.4921], ["O", 0.5056, 0.0026, 0.8868], ["O", 0.6343, 0.0247, 0.5938], ["O", 0.6216, 0.6324, 0.9819], ["O", 0.5507, 0.5406, 0.4139], ["O", 0.2963, 0.188, 0.8971], ["Y", 0.5097, 0.7969, 0.8992], ["O", 0.1686, 0.6622, 0.8284], ["O", 0.3298, 0.2899, 0.817], ["Sr", 0.1296, 0.7193, 0.637], ["Y", 0.3005, 0.361, 0.9221], ["Sr", 0.0949, 0.6523, 0.4644], ["O", 0.9122, 0.2463, 0.7542], ["Sr", 0.4635, 0.6478, 0.6289], ["O", 0.7888, 0.3661, 0.6009], ["Sr", 0.2266, 0.5889, 0.5702], ["O", 0.7863, 0.4834, 0.9577], ["O", 0.635, 0.7797, 0.7924], ["O", 0.5048, 0.8493, 0.6373], ["Sr", 0.4286, 0.7369, 0.7753], ["Y", 0.1547, 0.7491, 0.9292], ["O", 0.328, 0.1662, 0.6446], ["O", 0.9472, 0.7245, 0.6625], ["Sr", 0.6609, 0.5855, 0.8255], ["Sr", 0.3408, 0.3609, 0.615], ["Y", 0.9329, 0.9217, 0.6706], ["Sr", 0.3493, 0.0869, 0.7819], ["Y", 0.0007, 0.563, 0.8483], ["Sr", 0.9796, 0.4614, 0.9292], ["O", 0.4023, 0.3621, 0.3931], ["O", 0.2479, 0.061, 0.5667], ["O", 0.46, 0.5565, 0.8028], ["O", 0.3606, 0.7637, 0.5706], ["Sr", 0.0622, 0.2609, 0.4386], ["O", 0.5445, 0.1557, 0.8042], ["Y", 0.6412, 0.4739, 0.5919], ["Sr", 0.5984, 0.961, 0.8262], ["Y", 0.5029, 0.7096, 0.5341], ["O", 0.8555, 0.4552, 0.8736]]}, "definitions": "The barrier for holes is the channel's valence edge less the insulator's, and that for electrons is the insulator's conduction edge less the channel's. By our own rule, the glass's valence edge passes over one filled level for every 20 anions, which in oxides usually puts it 0.2 to 0.7 eV under the highest, and with nitrogen can put it further. Its conduction edge passes over up to as many empty levels that are spread over fewer than ten atoms.", "run_times": ["r²SCAN and HSE06 on the channel's crystal in our DFT code (8 atoms): 44 s on 16 vCPUs (Intel Xeon).", "melt, quench and vibrations of the glass with PET-MAD, 6 runs (101 atoms): 1,297 to 1,345 s each on 4 vCPUs (AMD EPYC).", "r²SCAN relaxation of the glass in our DFT code, 6 runs (101 atoms): 209 to 614 s each on 16 vCPUs (AMD EPYC, Intel Xeon).", "levels of the glass in our DFT code, once with HSE06 and twice with dielectric-dependent PBE0, 6 runs (101 atoms): 263 to 509 s each on 16 vCPUs (AMD EPYC, Intel Xeon).", "melt and quench of the insulator on the channel with PET-MAD, 10 runs (233 atoms): 493 to 1,026 s each on 16 vCPUs (AMD EPYC, Intel Xeon).", "r²SCAN relaxation of the stack in our DFT code, 10 runs (233 atoms): 293 to 1,273 s each on 16 vCPUs (AMD EPYC, Intel Xeon)."]}